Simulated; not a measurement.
{"formula": "Hf2ON2", "space_group": "I4/mmm", "property": "point defect", "of": {"defect": "interstitial H"}, "method": {"name": "DD-RSH-CAM supercell at one k-point, with the atoms held where r²SCAN left them after a search in PBEsol, and corrected for its size", "program": "VASP 6.6.1, with our DFT code for the band gap and the permittivities, and pydefect 0.10.1 for the correction", "known_error": "Hydrogen's levels were 0.13 eV from measured ones on average in eight semiconductors, though in wide gaps it came out deep where a shallow state is also seen."}, "notes": ["Charges from +1 to −1 were calculated, in a supercell of 60 atoms whose images lie 10.9 Å apart. There, at one mean-value k-point, away from Γ, VASP relaxed ten defect structures with PBEsol, and then, with r²SCAN, the best at each charge that the defect held. A relaxation stops, often at its first step in the second functional, once it is predicted to gain under 4 meV more in the first or 8 meV in the second, and that gain is counted. One that runs out of steps may have up to 50 meV left. The size correction (after Kumagai and Oba) uses a static permittivity of 6.4 to 15.0 by axis.", "VASP then ran DD-RSH-CAM on three of the defect's structures and on the perfect cell, with the atoms held. Those are the states that were stable in r²SCAN or might become so, and the hybrid hasn't tested any other charge. The valence-band top is the perfect cell's highest level, moved by r²SCAN's step from its k-point to the true top, and the gap of 3.9 eV is DD-RSH-CAM's by our DFT code. These values leave out spin–orbit coupling, which hardly changes the ground state's gap. DD-RSH-CAM's share of exact exchange falls from 100% at short range to 20% at long range, which is the inverse of the crystal's electronic permittivity, and is half way between at 0.4 Å. Where a band edge is made of d levels whose shell isn't full, DD-RSH-CAM's gap can be far too wide: by 1 to 3 eV in the monoxides from MnO to NiO (Liu et al., 2020, J. Phys.: Condens. Matter 32, 015502). In our tests it is 0.7 eV too wide in TiO₂, whose shell is empty, and in LiCoO₂, whose cobalt has no moment, it is 6.5 eV where HSE06 gives 4.2.", "Only its likeliest places were calculated, so a lower one may have been missed. Only the nearest neighbours are listed, so longer bonds may be left out.", "The remaining notes are on the crystal's structure and ground state.", "The gap in r²SCAN is typically 20 to 30% too narrow, by our tests."], "structure": {"cell": {"a": 3.991, "c": 10.852}, "sites": [["Hf", "4e", 0, 0, 0.179], ["O", "2a", 0, 0, 0], ["N", "4d", 0, 0.5, 0.25]], "relaxed_in": "r²SCAN", "starting_structure": "a calculated one from the Open Quantum Materials Database"}, "values": {"host_band_gap_eV": 3.86, "stable_charges": [1, -1], "transition_levels": [{"charges": "+1/-1", "above_valence_band_eV": 3.05, "below_conduction_band_eV": 0.81}]}, "ground_state": {"method": "r²SCAN", "program": "our DFT code", "energy_above_hull_meV_per_atom": 46, "magnetic_order": "none"}, "notes_on_the_results": {"notes": ["As the Fermi level rises through the gap, the defect's charge goes from +1 to −1. (+1/−1) lies 3.05 eV above the valence-band top and 0.81 eV below the conduction-band bottom. It takes more than one electron at once (negative U), and there the charge 0 lies 0.77 eV higher by a hydrogen-like estimate.", "Counting from the valence-band top, the study from r²SCAN's energies, in HSE06's gap of 3.0 eV, has (+1/−1) at 2.31 eV. That puts (+1/−1) 0.72 eV below HSE06's conduction-band bottom.", "At a charge of +1, it has 1 N at 1.06 Å. At a charge of −1, it has 2 Hf at 2.11 to 2.37 Å and 2 N at 2.41 Å.", "The remaining notes are on the crystal's structure and ground state.", "The crystal's relaxation began in space group C2/m with 5 atoms in the primitive cell, and ended within 0.03 Å of the higher symmetry of space group I4/mmm.", "The crystal lies 46 meV per atom above another structure of this formula, one from the Materials Project in space group P1."]}, "run_times": {"this_property": ["Our DFT code, r²SCAN DFPT permittivity and Born charges with their ground state (5 atoms, 192 k-points, 768-point k-mesh for the field's response in a reduced basis, 2,160-point k-mesh for the sum of the electric susceptibility): 5.5 min on 4 vCPUs (AMD EPYC).", "Our DFT code, RPA@r²SCAN dielectric matrix at one q-point with its ground state (5 atoms, 9 k-points, 776 empty bands, 150 eV screening cutoff): 9 s on 4 vCPUs (AMD EPYC).", "Our DFT code, DD-RSH-CAM single point (5 atoms, 128 k-points): 24 s on 16 vCPUs (AMD EPYC).", "Our DFT code, DD-RSH-CAM's screened stand-in single point with band energies (5 atoms, 128 k-points, bands at 5 k-points): 48 s on 16 vCPUs (AMD EPYC).", "Our DFT code, r²SCAN single point, 2 runs (5 atoms): 4 s (128 k-points) and 6 s (512 k-points) on 4 vCPUs (AMD EPYC).", "Our DFT code, HSE06 single point with band energies (5 atoms, 128 k-points, bands at 5 k-points): 42 s on 16 vCPUs (AMD EPYC).", "Our DFT code, r²SCAN single point with band energies (5 atoms, 243 k-points, bands at 4 k-points): 5 s on 4 vCPUs (AMD EPYC).", "Our DFT code, r²SCAN DFPT Γ-point phonons, permittivity and Born charges with their ground state (5 atoms, 192 k-points, 768-point k-mesh for the field's response in a reduced basis, 2,160-point k-mesh for the sum of the electric susceptibility): 2.3 min on 16 vCPUs (AMD EPYC).", "pydefect, finite-size charge corrections, 13 runs: 2 to 3 s each on 4 vCPUs, summing to 27 s.", "Its runs, timed or not, include those on the perfect crystal, and the semilocal search for the defect's structures."]}}